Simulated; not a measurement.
{"material": "amorphous SiO₂/largely crystalline HfO₂ with an oxide layer of 75% La and 25% Al", "family": "dipole layers between amorphous silica and largely crystalline hafnia", "design": {"dopant": "La", "codopant": "Al", "share": 25}, "added_cations_1e14_per_cm2": {"Al": 1.81, "La": 5.44}, "method": "Learned potentials made this structure. NEP89 quenched the two films, and PET-MAD relaxed them, and then, with every mass set to 25 u, melted the middle of the stack at 5000 K, held it at 3200 K for 4.5 ps, cooled it to 1400 K in 9 ps and then to 100 K, and relaxed it. r²SCAN at 500 eV (PAW, Γ point, dipole correction) then relaxed it for up to 12 steps, towards 0.12 eV/Å. Atoms tagged 0 stayed where the potentials put them, and those tagged 2 moved as one body. The undoped stacks' and crystalline oxides' values were calculated beforehand in the DFT code, with the same PAW files. A threshold shift is the vacuum step of a blank, which is the same stack with a layer of HfO₂, less this stack's.", "check_against_measurements": "This method missed its check: for six elements, differences between mean shifts were 0.32 V off, where 0.25 was allowed and predicting no change gives 0.44. That supports a large change's direction, and not its size. The other quantities are unchecked. Measured with Al alone, in other stacks: +40 mV for each 10¹⁴/cm² (Suarez-Segovia et al., IEEE Electron Device Letters), and +0.12 V for 0.56 nm of its oxide (Zheng et al., IEEE Transactions on Electron Devices, 2022).", "limits": "There is no silicon channel, gate metal or fixed charge, and the layer was put at the interface by hand. The potentials have no explicit long-range electrostatics. PET-MAD's energies favour large dipoles more than r²SCAN's do, so it probably exaggerates differences between layers. The slab's free faces can set its gap. The melt's height is fixed by an assumed volume for each oxide, which the added thickness mostly repeats.", "note": "This is one small glass. Its step scatters from glass to glass by 0.6 to 1.2 V, depending on the layer, so only the mean of many is a prediction. A state's shares are as the DFT code divides it among the atoms, and another division would give other shares.", "zero_of_the_shifts": "The blank only adds HfO₂ to HfO₂, which should shift nothing, yet its vacuum step lies 0.26 ± 0.05 V from that of the stack with no layer, for an unknown cause. So the zero of these shifts is unsure by about that much, and those from the blank were mostly more negative than the measured ones.", "threshold_shift_of_all_cells_V": {"mean": -0.486, "standard_error": 0.073, "cells": 128, "mean_from_the_stack_with_no_layer": -0.221}, "r2SCAN": {"vacuum_step_hafnia_less_silica_eV": -0.727, "slab_gap_eV": 4.292, "highest_filled_state_shares": {"O": 0.95, "Si": 0.0, "Hf": 0.03, "La": 0.01, "Al": 0.0}, "lowest_empty_state_shares": {"O": 0.4, "Si": 0.0, "Hf": 0.6, "La": 0.0, "Al": 0.0}, "threshold_shift_V": -0.007, "largest_force_left_eV_per_angstrom": 0.343, "dopants": {"Al": {"effective_coordination_number": 4.28, "oxygen_bond_angstrom": 1.787, "share_of_its_oxygens_on_Si": 0.0, "share_of_its_oxygens_on_Hf": 0.67}, "La": {"effective_coordination_number": 6.33, "oxygen_bond_angstrom": 2.471, "share_of_its_oxygens_on_Si": 0.43, "share_of_its_oxygens_on_Hf": 0.54}}, "Si_O_Si_bridges": 43, "oxygens_on_one_Si": 10, "O_O_bonds": 0}, "structure_from_the_learned_potentials": {"cell_angstrom": [10.5, 10.5, 29.0], "elements": "O O Si O O O O O O O Si O O O Si Si O O Si Si O O Si Si O O Si O Si Si O Si Si Si Si Si O Si Si O Si O Si O O O O O Si O O O O O O Si O O O O O O O Si O O Si O O O O O O Hf Hf Hf O O O Hf O O O O O Hf O O O Hf Hf Hf O O O Hf O O O O O Hf O O O O O O O Hf O O O O Hf O Hf O O Hf Hf O O O Hf O O O O O Hf O Hf Hf Hf Hf O Hf O O O Hf O Hf O O O O O O O O O La O La La Al La La Al O La O", "tags": "10100010110100101111011010000011100011111111101011110000100000100001011122112221211122111112122221211212212122121111121221112222222111121112222111111111111111111111", "positions_angstrom": [[8.44, 9.002, 9.85], [10.096, 2.97, 5.971], [1.177, 9.538, 11.369], [10.276, 7.886, 8.094], [8.275, 9.634, 7.451], [0.673, 5.413, 7.213], [8.534, 5.028, 10.219], [6.567, 9.819, 5.306], [1.148, 6.37, 9.666], [1.578, 10.34, 12.726], [7.968, 6.648, 6.32], [4.842, 7.388, 16.235], [10.433, 0.871, 7.515], [6.603, 4.826, 8.312], [6.466, 7.276, 11.867], [10.237, 1.318, 5.961], [5.625, 1.731, 11.751], [8.397, 0.375, 11.935], [8.746, 1.957, 12.148], [1.758, 5.137, 10.488], [8.426, 7.992, 5.464], [4.127, 10.247, 11.259], [6.055, 3.252, 12.147], [3.906, 7.888, 7.87], [2.34, 5.287, 11.952], [9.047, 0.356, 5.336], [1.273, 0.52, 8.346], [5.052, 3.951, 6.49], [8.095, 9.594, 5.838], [8.754, 8.41, 8.403], [6.148, 4.096, 10.768], [3.882, 8.692, 10.927], [3.053, 2.743, 9.446], [2.573, 0.771, 5.807], [4.541, 2.48, 6.941], [5.128, 10.182, 5.971], [2.331, 8.367, 11.274], [1.643, 4.938, 15.686], [8.654, 9.364, 11.41], [7.539, 8.464, 12.178], [6.95, 5.164, 9.864], [4.874, 7.781, 11.854], [4.124, 1.207, 11.92], [2.788, 4.332, 9.505], [2.174, 3.943, 16.884], [2.347, 10.496, 7.242], [7.571, 2.976, 12.769], [4.578, 6.407, 7.721], [9.538, 3.793, 9.963], [0.469, 4.082, 10.713], [6.613, 6.663, 10.372], [8.977, 2.436, 10.599], [7.896, 7.128, 7.889], [5.435, 1.147, 6.653], [3.135, 2.264, 6.145], [9.962, 4.317, 6.933], [10.196, 8.928, 11.666], [4.354, 2.448, 8.548], [2.32, 7.533, 7.631], [6.473, 6.124, 5.963], [8.878, 5.3, 6.21], [1.109, 0.936, 5.126], [4.154, 8.434, 9.368], [0.96, 6.769, 8.106], [9.624, 3.639, 8.38], [4.681, 8.892, 6.856], [5.628, 5.337, 7.113], [1.775, 1.996, 8.833], [3.78, 10.468, 5.047], [6.548, 6.247, 13.083], [3.159, 2.204, 11.0], [1.128, 10.206, 9.799], [5.71, 5.678, 21.942], [6.965, 2.176, 23.524], [8.319, 3.838, 18.482], [5.688, 2.084, 19.758], [8.433, 5.68, 22.129], [5.711, 2.177, 21.942], [5.673, 0.427, 23.899], [0.519, 5.533, 19.775], [5.671, 7.433, 23.898], [5.642, 4.89, 15.496], [4.666, 9.435, 17.955], [2.469, 9.146, 16.342], [0.418, 3.929, 23.89], [9.549, 7.429, 22.417], [6.049, 1.324, 15.425], [8.291, 0.393, 16.479], [4.126, 2.263, 18.229], [3.152, 7.504, 17.448], [8.436, 0.345, 18.52], [6.967, 9.175, 23.524], [7.0, 0.427, 20.005], [3.185, 2.179, 22.138], [5.713, 9.174, 21.94], [9.547, 3.928, 22.416], [0.419, 0.428, 23.891], [10.255, 7.428, 20.157], [8.435, 9.178, 22.13], [1.649, 0.753, 19.197], [8.127, 3.497, 16.295], [4.297, 7.431, 22.428], [1.698, 3.748, 19.816], [8.114, 7.427, 23.947], [2.859, 3.929, 23.95], [4.466, 3.978, 20.274], [5.671, 3.931, 23.899], [2.3, 6.42, 15.922], [8.112, 3.929, 23.942], [1.71, 9.177, 23.524], [9.684, 3.915, 20.307], [0.417, 7.428, 23.891], [4.591, 7.444, 20.278], [2.305, 8.825, 18.842], [3.227, 4.181, 18.614], [6.956, 3.85, 19.97], [0.401, 2.179, 19.858], [0.461, 5.673, 21.934], [10.002, 2.253, 13.072], [1.711, 5.676, 23.522], [6.966, 5.679, 23.523], [9.572, 2.157, 18.379], [4.473, 0.396, 20.24], [7.469, 6.978, 15.99], [9.548, 0.429, 22.418], [3.183, 9.181, 22.138], [2.858, 0.429, 23.953], [3.183, 5.68, 22.136], [0.458, 2.176, 21.936], [8.114, 0.427, 23.945], [4.299, 0.429, 22.429], [7.09, 7.395, 19.91], [5.884, 5.772, 19.845], [0.657, 9.314, 19.797], [5.808, 9.155, 19.761], [4.299, 3.931, 22.427], [9.813, 0.422, 20.336], [3.106, 0.186, 17.906], [4.384, 9.271, 14.248], [0.46, 9.174, 21.936], [8.431, 2.178, 22.13], [1.712, 2.178, 23.522], [2.857, 7.429, 23.951], [2.759, 10.154, 14.551], [6.966, 2.086, 18.079], [7.152, 9.236, 18.123], [2.648, 4.339, 14.485], [4.593, 5.69, 18.103], [3.511, 1.421, 13.416], [9.775, 5.324, 18.225], [5.0, 3.87, 13.156], [2.121, 6.073, 18.704], [7.057, 5.485, 18.057], [4.238, 6.123, 13.929], [0.146, 4.907, 15.098], [8.21, 5.104, 14.748], [8.635, 7.404, 18.089], [7.427, 1.886, 16.323], [6.221, 9.376, 15.87], [1.548, 3.127, 12.88], [5.943, 6.069, 16.744], [9.898, 9.394, 18.295], [4.385, 2.83, 15.438], [2.928, 1.046, 16.025]]}, "structure_after_r2SCAN": {"cell_angstrom": [10.5, 10.5, 29.0], "elements": "O O Si O O O O O O O Si O O O Si Si O O Si Si O O Si Si O O Si O Si Si O Si Si Si Si Si O Si Si O Si O Si O O O O O Si O O O O O O Si O O O O O O O Si O O Si O O O O O O Hf Hf Hf O O O Hf O O O O O Hf O O O Hf Hf Hf O O O Hf O O O O O Hf O O O O O O O Hf O O O O Hf O Hf O O Hf Hf O O O Hf O O O O O Hf O Hf Hf Hf Hf O Hf O O O Hf O Hf O O O O O O O O O La O La La Al La La Al O La O", "tags": "10100010110100101111011010000011100011111111101011110000100000100001011122112221211122111112122221211212212122121111121221112222222111121112222111111111111111111111", "positions_angstrom": [[8.39, 8.982, 9.837], [10.096, 2.97, 5.971], [1.12, 9.517, 11.33], [10.276, 7.886, 8.094], [8.275, 9.634, 7.451], [0.673, 5.413, 7.213], [8.493, 4.936, 10.282], [6.567, 9.819, 5.306], [1.118, 6.337, 9.662], [1.501, 10.38, 12.636], [7.968, 6.648, 6.32], [4.803, 7.151, 15.866], [10.433, 0.871, 7.515], [6.603, 4.826, 8.312], [6.408, 7.214, 11.79], [10.237, 1.318, 5.961], [5.593, 1.635, 11.622], [8.277, 0.305, 11.913], [8.671, 1.872, 12.084], [1.726, 5.108, 10.502], [8.426, 7.992, 5.464], [4.067, 10.197, 11.216], [5.984, 3.16, 12.016], [3.906, 7.888, 7.87], [2.307, 5.269, 11.96], [9.047, 0.356, 5.336], [1.273, 0.52, 8.346], [5.052, 3.951, 6.49], [8.095, 9.594, 5.838], [8.754, 8.41, 8.403], [6.057, 4.051, 10.672], [3.821, 8.651, 10.912], [3.043, 2.737, 9.439], [2.573, 0.771, 5.807], [4.541, 2.48, 6.941], [5.128, 10.182, 5.971], [2.268, 8.334, 11.256], [1.634, 4.643, 15.506], [8.594, 9.309, 11.401], [7.477, 8.394, 12.155], [6.928, 5.126, 9.857], [4.824, 7.701, 11.778], [4.083, 1.151, 11.878], [2.762, 4.32, 9.512], [2.026, 3.661, 16.756], [2.347, 10.496, 7.242], [7.51, 2.945, 12.625], [4.578, 6.407, 7.721], [9.518, 3.728, 9.964], [0.438, 4.043, 10.713], [6.607, 6.648, 10.289], [8.998, 2.325, 10.543], [7.896, 7.128, 7.889], [5.435, 1.147, 6.653], [3.135, 2.264, 6.145], [9.962, 4.317, 6.933], [10.142, 8.89, 11.64], [4.354, 2.448, 8.548], [2.32, 7.533, 7.631], [6.473, 6.124, 5.963], [8.878, 5.3, 6.21], [1.109, 0.936, 5.126], [4.122, 8.437, 9.354], [0.96, 6.769, 8.106], [9.624, 3.639, 8.38], [4.681, 8.892, 6.856], [5.628, 5.337, 7.113], [1.766, 2.001, 8.806], [3.78, 10.468, 5.047], [6.504, 6.109, 12.924], [3.125, 2.159, 10.968], [1.095, 10.184, 9.766], [5.652, 5.513, 21.606], [6.906, 2.011, 23.188], [8.349, 3.688, 18.108], [5.748, 1.975, 19.415], [8.375, 5.515, 21.793], [5.652, 2.012, 21.606], [5.614, 0.262, 23.563], [0.496, 5.383, 19.459], [5.613, 7.268, 23.562], [5.753, 4.649, 15.268], [4.633, 9.077, 17.659], [2.312, 8.739, 15.929], [0.36, 3.764, 23.554], [9.491, 7.263, 22.081], [6.169, 1.171, 15.02], [8.357, 0.207, 16.154], [4.185, 2.172, 17.992], [3.13, 7.362, 17.144], [8.424, 0.185, 18.188], [6.909, 9.01, 23.188], [6.948, 0.276, 19.678], [3.127, 2.014, 21.802], [5.655, 9.008, 21.604], [9.489, 3.763, 22.08], [0.36, 0.263, 23.555], [10.223, 7.271, 19.812], [8.376, 9.012, 21.794], [1.626, 0.597, 18.996], [8.218, 3.318, 15.983], [4.239, 7.266, 22.092], [1.676, 3.609, 19.588], [8.056, 7.262, 23.611], [2.801, 3.764, 23.614], [4.461, 3.854, 19.981], [5.613, 3.766, 23.563], [2.261, 6.119, 15.735], [8.054, 3.763, 23.606], [1.652, 9.012, 23.188], [9.637, 3.769, 19.96], [0.359, 7.263, 23.555], [4.579, 7.255, 19.949], [2.289, 8.707, 18.564], [3.192, 4.066, 18.374], [6.953, 3.666, 19.614], [0.371, 2.044, 19.537], [0.403, 5.507, 21.598], [9.869, 2.134, 13.073], [1.653, 5.511, 23.186], [6.908, 5.513, 23.187], [9.574, 1.994, 18.041], [4.395, 0.204, 19.784], [7.453, 6.851, 15.692], [9.49, 0.264, 22.082], [3.124, 9.016, 21.802], [2.8, 0.264, 23.617], [3.125, 5.515, 21.8], [0.399, 2.011, 21.6], [8.056, 0.262, 23.609], [4.241, 0.264, 22.093], [7.088, 7.235, 19.591], [5.878, 5.598, 19.52], [0.613, 9.172, 19.471], [5.83, 8.93, 19.425], [4.241, 3.766, 22.091], [9.75, 0.274, 20.0], [3.27, 0.065, 17.964], [4.365, 9.2, 14.049], [0.402, 9.009, 21.6], [8.373, 2.013, 21.794], [1.654, 2.013, 23.186], [2.799, 7.264, 23.615], [2.72, 9.991, 14.47], [6.976, 1.911, 17.7], [7.144, 9.082, 17.795], [2.722, 4.026, 14.404], [4.609, 5.497, 17.792], [3.477, 1.339, 13.364], [9.809, 5.165, 17.859], [4.91, 3.73, 13.011], [2.14, 5.935, 18.475], [7.085, 5.342, 17.751], [4.136, 5.902, 13.737], [0.228, 4.545, 14.727], [8.191, 4.935, 14.43], [8.646, 7.254, 17.741], [7.532, 1.702, 15.947], [6.226, 9.192, 15.511], [1.432, 2.96, 12.867], [5.951, 5.904, 16.439], [9.892, 9.245, 17.955], [4.469, 2.602, 15.335], [3.122, 0.715, 16.015]]}, "run_times": ["melt and quench of 2 cells with the learned potential PET-MAD, 64 runs (164 atoms): 2,437 to 4,564 s each on 4 vCPUs (AMD EPYC, Intel Xeon).", "r²SCAN relaxation, 128 runs (164 atoms): 139 to 1,220 s each on 16 vCPUs (AMD EPYC, Intel Xeon).", "HSE06 single point, 4 runs (164 atoms): 522 to 1,167 s each on 16 vCPUs (AMD EPYC, Intel Xeon)."]}